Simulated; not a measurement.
{"formula": "Ba3Sc2WO9", "space_group": "P-3m1", "property": "orbital make-up of the electronic states", "method": {"name": "r²SCAN, with Löwdin's projections of the states", "program": "our DFT code", "known_error": "In our tests on 61 crystals, our DFT code and VASP agreed within 0.05 eV on a centre and 1 point on a share nine times in ten, but another choice of orbitals often changes a share by 10 to 60% of itself, and typically moves a centre by 0.1 eV, or by 0.3 for an early metal's d and 0.7 for a metal's p."}, "notes": ["Our DFT code projects the states on free atoms' orbitals, made orthogonal by Löwdin's method, and our own script averages over energy, so counts and shares are approximate.", "A shell's centre is the mean energy of the middle 80% of its filled states, over all its element's atoms, and its marks are the means around their 10% and 90% points. Its count includes its share of the bonds, so a formally empty shell has one too.", "What a shell has below the lowest energy that is counted, as in the 2s bands of N, O and F, is left out, so its count can be short.", "Energies are from the valence-band top, and states are counted down to −12 eV, or −17 for Ba 5p. A shell may have gaps between its marks, so its centre is a mean and needn't be a level. Weight in a distant band can pull a mark far out, and the centre too.", "The shares of the highest filled and the lowest empty state are means over any states that are degenerate with them. Those within 0.3 eV can differ, since a flatter band nearby can outweigh that state.", "The rest of the states lies in shells that aren't named, such as most elements' outer s, or in no orbital, as between the atoms. Most metals' empty p shells aren't projected on, so their neighbours' counts and shares take in part of that weight.", "The empty d shell of Ba is projected on for the shares, and not for the counts.", "The d shells of Ba and Sc are wide enough to take in part of the neighbours' states, so their weight in the filled states can be too high.", "These states are calculated without spin–orbit coupling, which would split Ba 5p and W 5d.", "The remaining notes are on the crystal's structure and ground state.", "The gap in r²SCAN is typically 20 to 30% too narrow, by our tests."], "structure": {"cell": {"a": 5.823, "c": 7.149}, "sites": [["Ba", "1a", 0, 0, 0], ["Ba", "2d", "1/3", "2/3", 0.3243], ["Sc", "2d", "1/3", "2/3", 0.8431], ["W", "1b", 0, 0, 0.5], ["O", "3e", 0.5, 0, 0], ["O", "6i", 0.157, 0.843, 0.6546]], "relaxed_in": "r²SCAN", "starting_structure": "a calculated one, made by putting other elements into a structure from the Materials Project or the Crystallography Open Database and relaxing it with the learned potential PET-OMat"}, "values": {"filled_shells": {"Ba 5p": {"electrons_per_atom": 5.9, "centre_eV": -10.58, "lower_mark_eV": -10.9, "upper_mark_eV": -9.4}, "Sc 3d": {"electrons_per_atom": 1.3, "centre_eV": -2.19, "lower_mark_eV": -4.9, "upper_mark_eV": -1.0}, "W 5d": {"electrons_per_atom": 3.1, "centre_eV": -4.34, "lower_mark_eV": -5.1, "upper_mark_eV": -3.7}, "O 2p": {"electrons_per_atom": 5.1, "centre_eV": -1.97, "lower_mark_eV": -4.4, "upper_mark_eV": -0.5}}, "shares_within_0.3_eV_of_the_valence_band_top_percent": {"O 2p": 95, "Ba 5d": 2, "Sc 3d": 1, "the rest": 2}, "shares_within_0.3_eV_of_the_conduction_band_bottom_percent": {"W 5d": 55, "O 2p": 20, "Sc 3d": 15, "Ba 5d": 7, "the rest": 3}, "shares_of_the_highest_filled_state_percent": {"O 2p": 99, "the rest": 1}, "shares_of_the_lowest_empty_state_percent": {"W 5d": 51, "Sc 3d": 22, "O 2p": 16, "Ba 5d": 6, "the rest": 5}}, "ground_state": {"method": "r²SCAN", "program": "our DFT code", "energy_above_hull_meV_per_atom": 0, "magnetic_order": "none"}, "notes_on_the_results": {"notes": ["The highest energy at which Ba 5p holds most of the states is −10.22 eV, and the next band begins 5.10 eV above that."]}, "run_times": {"this_property": ["Our DFT code, r²SCAN single point with density of states, 2 runs (15 atoms, 100 k-points, 968-point k-mesh for the density of states): 16 s each on 16 vCPUs (AMD EPYC).", "Of these, the runs added for the analysis of the shells (methods run: r²SCAN) used 4.3 vCPU-minutes.", "Of these, the runs added for the analysis of the band edges (methods run: r²SCAN) used 4.3 vCPU-minutes.", "A calculation may also rest on runs that weren't added for it."]}}